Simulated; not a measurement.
{"material": "amorphous TeO₂", "defect": "interstitial Na", "method": "These results are calculated by density functional theory, in the hybrid HSE06 unless a key names another functional. The film is modelled by 6 periodic cells, with no surface, which were chosen from 8 for a low energy and a wide gap. First the learned potential PET-MAD-S 1.6 quenched them from the melt at about 50 K/ps, with springs to keep hot anions from pairing. r²SCAN then aged each by keeping whichever of over 100 local disturbances lowered it, and r²SCAN+rVV10 relaxed it to zero stress. Plain r²SCAN then relaxed its atoms once more. Each site is a random hollow of a cell. The film only relaxes about the defect, and isn't melted or annealed with it, so an impurity that was there during growth may be bonded otherwise. The search can move the defect by a bond or more, and to another place at each charge. Our plane-wave PAW DFT code relaxed each charge at fixed volume and spin, first in r²SCAN (500 eV) from distorted starts and from the neighbouring charges' structures, and then in HSE06 (450 eV) from the best of those, at Γ. Spin–orbit coupling and zero-point motion are left out. Charged cells have Kumagai and Oba's correction, and vertical levels that of Gake et al., both in our own code, with the film's dielectric constants from perturbation theory in r²SCAN, at Γ in one to three of its cells.", "known_error": "In our tests, mostly on vacancies, H and main-group guests in oxides and nitrides, a site's thermodynamic level in HSE06 moved by 0.05 eV in VASP at the same structures (root mean square), by 0.2 in a cell four times as large, and by 0.2 with 60% more starts, which moved a mean of six sites by 0.1. Most hardly moved, and a few by 1 eV or more. Those starts moved HSE06's vertical levels by 0.4 eV, and formation energies in both HSE06 and r²SCAN by 0.2, apart from two sites in Si₃N₄. Where we compared them, HSE06's gaps of such cells lay from about 1.5 eV under measured ones (SiO₂ and AlN) to about 1 over (Nb₂O₅), so whether a level near an edge is in a real film's gap isn't settled.", "check_against_measurements": "In HSE06, eleven vertical levels in amorphous oxides were 0.9 eV from measured absorption, photoemission and detrapping energies (root mean square), which misses our bar of 0.6, though an absorption also has the attraction that these leave out. The error in a change was 1.2 eV, against 2.1 for predicting none. HSE06's thermodynamic levels in two silicate glasses failed against redox potentials in melts: under 80% of pairs were in order, and changes were worse than predicting none. A melt compensates each charge and these cells don't, and the errors follow the defect's charge, by about 1 eV for each unit.", "definitions": "A level is the Fermi level at which two relaxed charges are equal in energy, whatever barrier lies between them. A vertical level keeps the atoms of its first charge, and has no attraction between electron and hole. Each method's edges are its own highest filled and lowest empty levels of the same cell with nothing added. They can be tail states, and they and the film's own traps can lie on the miscoordinated atoms that a fast quench leaves. U is the level at which a charge gains an electron less that at which it loses one. It is given only at sites where every carrier is on or beside the defect, and the spin on the Na changes in both steps with no bond between anions made or broken, so its mean needn't be the difference of the mean levels. A carrier counts as spread if under about half of it lies in a sphere of 15 atoms' volume. So small a cell can't hold a shallow, hydrogen-like state. A state with no unpaired electron is spin-restricted. Each method has its own state of each charge, which is the lowest that it found, except that one with a spread carrier has to be 0.7 eV lower to count, and one with a carrier trapped elsewhere 0.5 eV. Charges that weren't tried can be lower, as the film itself can trap further carriers. A bond is any contact within 0.45 Å of the covalent radii's sum that no third atom bridges at over 80°. Formation energies have the Fermi level at the method's own valence edge, and exchange atoms with bcc Na. They leave out what the glass itself gained, where undoing the defect shows a gain. If the Na held all the change, its formal valence would be the charge.", "charges_tried": ["+1", "0"], "sites": 6, "levels": [{"charges": "+1/0", "above_valence_edge_in_hse06_ev": {"mean": 3.11, "standard_deviation": 0.11, "sites": 6}, "below_conduction_edge_in_hse06_ev": {"mean": 0.82, "standard_deviation": 0.13, "sites": 6}, "above_valence_edge_by_site_in_hse06_ev": [3.12, 3.04, 2.93, 3.14, 3.25, 3.15], "above_valence_edge_where_all_carriers_are_on_or_beside_the_defect_in_hse06_ev": {"mean": 3.18, "standard_deviation": 0.09, "sites": 2}, "above_valence_edge_in_r2scan_ev": {"mean": 2.52, "standard_deviation": 0.09, "sites": 6}, "notes_on_hse06": ["At 4 of the 6 sites a carrier lies mainly on the film's atoms beyond the defect's first neighbours at charge 0, in a trap that the film has anyway or that the defect made.", "At 2 of the 6 sites the spin changes on the atoms beside the Na, and hardly on the Na itself."]}], "vertical_levels": [{"from_charge": "0", "to_charge": "+1", "above_valence_edge_in_hse06_ev": {"mean": 0.72, "standard_deviation": 0.18, "sites": 2}, "below_conduction_edge_in_hse06_ev": {"mean": 3.22, "standard_deviation": 0.27, "sites": 2}, "above_valence_edge_by_site_in_hse06_ev": [0.59, null, null, null, 0.84, null], "notes_on_hse06": ["At 4 of the 6 sites there is no value, as a carrier lay away from the defect, the orbital nearest the gap wasn't the defect's, the changed state wasn't found on it, or a calculation failed. The mean leaves such sites out."]}], "states_in_hse06": [{"charge": "+1", "sites_where_it_is_the_lowest_of_the_charges_tried_somewhere_in_the_gap": 6, "sites_by_unpaired_electrons": {"0": 6}, "bonds_of_the_added_Na": {"O": {"mean_number": 5.2, "mean_length_angstrom": 2.34}, "Te": {"mean_number": 0.3, "mean_length_angstrom": 3.01}}, "formation_energy_in_r2scan_ev": {"mean": -3.33, "standard_deviation": 0.46, "sites": 6}}, {"charge": "0", "sites_by_where_its_carriers_lie": {"some trapped elsewhere in the film": 4, "on or beside the defect": 2}, "sites_where_it_is_the_lowest_of_the_charges_tried_somewhere_in_the_gap": 6, "sites_by_unpaired_electrons": {"1": 6}, "sites_by_element_with_most_spin": {"Te": 6}, "the_guests_spin_and_bonds_are_of": "the 2 of these sites with no carrier elsewhere", "spin_on_the_added_Na_where_the_state_has_unpaired_electrons": {"mean": 0.02, "standard_deviation": 0.02, "sites": 2}, "bonds_of_the_added_Na": {"O": {"mean_number": 5.5, "mean_length_angstrom": 2.34}, "Te": {"mean_number": 0.5, "mean_length_angstrom": 2.92}}, "formation_energy_in_r2scan_ev": {"mean": -0.81, "standard_deviation": 0.49, "sites": 6}}], "film": {"cells": 6, "atoms_in_a_cell": {"O": 68, "Te": 34}, "atoms_of_all_its_cells_by_number_of_bonds_in_r2scan": {"O": {"1": 22, "2": 363, "3": 23}, "Te": {"3": 36, "4": 129, "5": 39}}, "density_in_r2scan_rvv10_g_per_cm3": 5.56, "static_dielectric_constant_in_r2scan": 26.13, "electronic_dielectric_constant_in_r2scan": 4.64, "gap_in_hse06_ev": 3.92, "gap_in_r2scan_ev": 3.1, "cells_found_to_trap_one_hole_stably_with_nothing_added_in_hse06": "6 of 6", "level_of_that_hole_above_valence_edge_in_hse06_ev": {"mean": 0.71, "standard_deviation": 0.07, "sites": 6}, "cells_found_to_trap_one_electron_stably_with_nothing_added_in_hse06": "6 of 6", "level_of_that_electron_above_valence_edge_in_hse06_ev": {"mean": 3.03, "standard_deviation": 0.13, "sites": 6}}, "run_times": ["a batch of r²SCAN relaxations in our DFT code, 64 runs (102 to 103 atoms): 14 to 829 s each on 16 vCPUs (AMD EPYC, Intel Xeon).", "a batch of HSE06 relaxations in our DFT code, 28 runs (102 to 103 atoms): 56 to 812 s each on 16 vCPUs (AMD EPYC).", "a batch of HSE06 single points in our DFT code, 2 runs (103 atoms): 51 to 70 s each on 16 vCPUs (AMD EPYC)."]}